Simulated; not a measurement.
{"formula": "C13H18BrClO3", "space_group": "P2_1", "property": "relaxed structure and formation energy", "method": {"name": "r²SCAN+rVV10", "program": "dft", "known_error": "On molecular and organic crystals with hydrogen in our tests, none with a Hubbard U, it put 14 formation energies 0.1 eV per atom below their measured enthalpies, and made volumes 5% too small, on average. Its competing phases and elements may have used any of our builds. Put on one zero, their energies agreed within 0.13 meV per atom in nine of ten, but about one magnetic run in fifty ended in another state."}, "notes": ["The hull is built from a list of measured and predicted phases of these elements, in the same method. Most of those were relaxed by a learned potential and then loosely by DFT, which in a few left the potential's cell as it was.", "The formation energy leaves out zero-point energy, which matters with so much hydrogen.", "The cohesive energy is relative to free atoms, and not to free molecules.", "An organic compound can lie far above the hull and still keep, since its bonds change only over high barriers.", "The groups are judged by their atoms' distances, and leave out bonds to metals.", "A label such as C1 counts that element's sites, in the structure's order.", "The formation energy is relative to graphite, H₂ molecules, O₂ molecules, solid Br₂ and Cl₂ molecules.", "Our list of phases has no other structure of this formula, so none was compared.", "In a crystal of molecules, the gap in r²SCAN+rVV10 was typically 35 to 45% narrower than by G₀W₀ in our tests."], "structure": {"cell": {"a": 5.907, "b": 12.077, "c": 9.371, "beta": 90.68}, "sites": [["C", "2a", 0.0098, 0.0079, 0.0095], ["C", "2a", 0.0435, 0.3992, 0.1921], ["C", "2a", 0.1205, 0.491, 0.1294], ["C", "2a", 0.1386, 0.5, 0.8601], ["C", "2a", 0.1405, 0.8522, 0.8947], ["C", "2a", 0.2102, 0.6809, 0.2222], ["C", "2a", 0.2546, 0.1355, 0.1276], ["C", "2a", 0.3041, 0.5674, 0.1771], ["C", "2a", 0.3732, 0.0972, 0.6502], ["C", "2a", 0.4015, 0.7568, 0.2711], ["C", "2a", 0.3933, 0.7044, 0.5338], ["C", "2a", 0.4429, 0.5174, 0.3007], ["C", "2a", 0.4681, 0.2081, 0.6012], ["H", "2a", 0.0353, 0.4871, 0.7645], ["H", "2a", 0.0995, 0.3617, 0.291], ["H", "2a", 0.0903, 0.669, 0.3085], ["H", "2a", 0.119, 0.7195, 0.1339], ["H", "2a", 0.137, 0.1631, 0.2094], ["H", "2a", 0.235, 0.5764, 0.8487], ["H", "2a", 0.2537, 0.4298, 0.8709], ["H", "2a", 0.2515, 0.1109, 0.735], ["H", "2a", 0.2511, 0.6473, 0.5219], ["H", "2a", 0.3353, 0.8378, 0.3014], ["H", "2a", 0.3545, 0.066, 0.1687], ["H", "2a", 0.3316, 0.4982, 0.3896], ["H", "2a", 0.3252, 0.7863, 0.5562], ["H", "2a", 0.3677, 0.2028, 0.099], ["H", "2a", 0.4163, 0.5814, 0.086], ["H", "2a", 0.4795, 0.9396, 0.7324], ["H", "2a", 0.5039, 0.1778, 0.3754], ["H", "2a", 0.5183, 0.7698, 0.1828], ["O", "2a", 0.1357, 0.105, 0.9996], ["O", "2a", 0.1684, 0.9148, 0.014], ["O", "2a", 0.257, 0.7716, 0.873], ["Br", "2a", 0.1903, 0.0237, 0.4985], ["Cl", "2a", 0.229, 0.3026, 0.5654]], "relaxed_in": "r²SCAN+rVV10", "before_relaxation": {"source": "a measured one from the Crystallography Open Database", "space_group": "P2_1", "cell": {"a": 6.002, "b": 11.971, "c": 9.576, "beta": 93.38}, "sites": [["C", "2a", 0.0182, 0, 0.0005], ["C", "2a", 0.0447, 0.3963, 0.2012], ["C", "2a", 0.1181, 0.4856, 0.138], ["C", "2a", 0.1202, 0.4888, 0.8743], ["C", "2a", 0.14, 0.8457, 0.8832], ["C", "2a", 0.2082, 0.6792, 0.2225], ["C", "2a", 0.2694, 0.1255, 0.1189], ["C", "2a", 0.3003, 0.5655, 0.1825], ["C", "2a", 0.371, 0.0975, 0.6484], ["C", "2a", 0.3996, 0.7575, 0.272], ["C", "2a", 0.4119, 0.7068, 0.5263], ["C", "2a", 0.4471, 0.5189, 0.3042], ["C", "2a", 0.4616, 0.2088, 0.6026], ["H", "2a", 0.0215, 0.4812, 0.7895], ["H", "2a", 0.1031, 0.3686, 0.2888], ["H", "2a", 0.1042, 0.6698, 0.2982], ["H", "2a", 0.1241, 0.7125, 0.1407], ["H", "2a", 0.1697, 0.1526, 0.1889], ["H", "2a", 0.2137, 0.5553, 0.8665], ["H", "2a", 0.2154, 0.4225, 0.8851], ["H", "2a", 0.2769, 0.1115, 0.7294], ["H", "2a", 0.2812, 0.6583, 0.5116], ["H", "2a", 0.3371, 0.8304, 0.2987], ["H", "2a", 0.3495, 0.0592, 0.155], ["H", "2a", 0.3533, 0.5029, 0.3834], ["H", "2a", 0.3632, 0.7827, 0.5479], ["H", "2a", 0.3771, 0.1841, 0.0989], ["H", "2a", 0.396, 0.5767, 0.1016], ["H", "2a", 0.4859, 0.9476, 0.7248], ["H", "2a", 0.4919, 0.1781, 0.3955], ["H", "2a", 0.4977, 0.7704, 0.194], ["O", "2a", 0.1426, 0.0976, 0.9947], ["O", "2a", 0.1728, 0.9072, 0.0035], ["O", "2a", 0.2522, 0.7667, 0.8606], ["Br", "2a", 0.1817, 0.0282, 0.4997], ["Cl", "2a", 0.2299, 0.305, 0.5713]]}}, "values": {"formation_energy_eV_per_atom": -0.27, "energy_above_hull_meV_per_atom": 161, "cohesive_energy_eV_per_atom": 4.54, "band_gap_eV": 4.32, "gap_is_direct": true, "least_direct_gap_eV": 4.32, "density_g_per_cm3": 1.68, "volume_Å3_per_atom": 9.29, "magnetic_order": "none", "covalent_groups_of_non_metals_per_formula_unit": {"C13H18BrClO3": 1}, "dimensions_of_bonding": 0, "is_polar": true, "nearest_neighbours_Å": {"C–H": 1.08, "C–O": 1.21, "C–C": 1.34, "C–Cl": 1.84, "C–Br": 1.99}, "neighbours": {"C1": "2 O at 1.39 and 1.46 Å and 2 C at 1.52 Å", "C2": "1 H at 1.08 Å and 2 C at 1.34 and 1.46 Å (C–C–C 109°)", "C3": "3 C (1 at 1.34, 1 at 1.49 and 1 at 1.52 Å)", "C4 and C11": "3 H at 1.09 Å and 1 C at 1.52 Å", "C5": "2 O at 1.21 and 1.36 Å and 1 C at 1.46 Å", "C6, C10 and C12": "2 H at 1.09 Å (107° apart) and 2 C at 1.52 to 1.54 Å (C–C–C 111 to 112°)", "C7": "3 H at 1.09 Å and 1 O at 1.43 Å", "C8": "1 H at 1.10 Å and 3 C (1 at 1.49, 1 at 1.53 and 1 at 1.54 Å)", "C9": "1 H at 1.09 Å, 2 C at 1.52 Å (C–C–C 113°) and 1 Br at 1.99 Å", "C13": "3 C (2 at 1.52 and 1 at 1.53 Å) and 1 Cl at 1.84 Å", "H1, H2, H3, H4, H5, H6, H7, H8, H9, H10, H11, H12, H13, H14, H15, H16, H17 and H18": "1 C at 1.08 to 1.10 Å", "O1 and O2": "2 C at 1.36 to 1.46 Å (109 to 115° apart)", "O3": "1 C at 1.21 Å", "Br": "1 C at 1.99 Å", "Cl": "1 C at 1.84 Å"}, "lowest_mixture_of_other_formulas": [{"formula": "CH4", "space_group": "I-43m", "share_of_atoms": 0.347, "formation_energy_eV_per_atom": -0.258, "structure_is_from": "the Materials Project"}, {"formula": "C", "share_of_atoms": 0.292}, {"formula": "(H3O)Br·2H2O", "space_group": "Cc", "share_of_atoms": 0.153, "formation_energy_eV_per_atom": -0.978, "structure_is_from": "the Materials Project"}, {"formula": "(H3O)Cl", "space_group": "R3m", "share_of_atoms": 0.139, "formation_energy_eV_per_atom": -0.969, "structure_is_from": "the Materials Project"}, {"formula": "(H3O)Br", "space_group": "R3m", "share_of_atoms": 0.069, "formation_energy_eV_per_atom": -0.827, "structure_is_from": "the Materials Project"}], "energy_above_that_mixture_meV_per_atom": 161}, "measured": ["Measured at 120 K: a = 6.002 Å, b = 11.971 Å, c = 9.576 Å and β = 93.38° (Lhullier et al., Journal of natural products, 2010; COD 1502831). The relaxed volume is 2.7% smaller. In the measured cell, the relaxed fractional coordinates put every atom but H within 0.21 Å of its measured place, and every H within 0.31 Å. A measured place of H is often rough, above all where it was found with X-rays, which hardly see H and put it too near the atom that it is bonded to."], "notes_on_the_results": {"notes": ["DFT reaches this structure both by itself and after a learned potential has taken the relaxation's first steps. No distortion of lower symmetry was looked for, except any that an order of spins or orbitals brings, so the crystal may be unstable against one.", "The strongest bonds, judged by their lengths, form separate C₁₃H₁₈O₃BrCl groups, and the shortest contact between those is H–H at 2.17 Å. Between atoms other than H it is O–O at 3.30 Å.", "No moments survive from a start with parallel spins.", "The band gap is direct, at Γ. The valence bands are as high at the zone-boundary point k = (0.5, 0, −0.5), to within 0.01 eV. Here k is in the reciprocal axes of the conventional cell."]}, "run_times": {"relaxation_and_ground_state": ["The learned potential PET-MAD, first guess at the structure, which DFT may not use (72 atoms): 41 s on 4 vCPUs (AMD EPYC).", "r²SCAN+rVV10 single point, 2 runs (72 atoms, spin-polarised): 25 s (20 k-points) and 42 s (12 k-points) on 16 vCPUs (Intel Xeon).", "r²SCAN+rVV10 relaxation, 5 runs (72 atoms): from 14 s (16 k-points, 2 steps) to 1.9 min (12 k-points, 16 steps) on 16 vCPUs (Intel Xeon), summing to 4.7 min.", "r²SCAN+rVV10 single point with band energies, 3 runs (72 atoms, 16 k-points): from 26 s (bands at 10 k-points) to 53 s (bands at 63 k-points) on 16 vCPUs (Intel Xeon), summing to 1.9 min.", "Together these used 2.1 vCPU-hours."]}}